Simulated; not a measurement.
{"formula": "Ba3NbAs4", "space_group": "Pnma", "property": "electric field gradients and quadrupole couplings", "method": {"name": "r²SCAN+rVV10", "program": "dft", "known_error": "In our tests on 74 crystals, 83 quadrupole couplings of various elements lay typically 10% from the measured ones, and within 25% four times in five, though small ones can be far off."}, "notes": ["The gradients are for atoms at rest. Vzz is the tensor's principal value of largest size. A coupling is the size of eQVzz/h, for the isotope's tabulated quadrupole moment Q (Stone, IAEA, INDC(NDS)-0833, 2021). A site's number counts its element's sites in the structure's order."], "caution": "Some of these results are doubtful; see the notes after them.", "values": {"sites": {"Ba1": {"Vzz_1e21_V_per_m2": -6.28, "asymmetry": 0.55, "isotope": "137Ba", "quadrupole_coupling_size_MHz": 35.8, "highest_NQR_line_MHz": 18.8}, "Ba2": {"Vzz_1e21_V_per_m2": 5.6, "asymmetry": 0.5, "isotope": "137Ba", "quadrupole_coupling_size_MHz": 32.0, "highest_NQR_line_MHz": 16.6}, "Nb": {"Vzz_1e21_V_per_m2": 5.13, "asymmetry": 0.33, "isotope": "93Nb", "quadrupole_coupling_size_MHz": 39.7, "highest_NQR_line_MHz": 6.56}, "As1": {"Vzz_1e21_V_per_m2": -10.3, "asymmetry": 0.07, "Vzz_axis": "towards a neighbouring Nb", "isotope": "75As", "quadrupole_coupling_size_MHz": 77.2, "highest_NQR_line_MHz": 38.6}, "As2": {"Vzz_1e21_V_per_m2": -7.46, "asymmetry": 0.18, "Vzz_axis": "towards a neighbouring Nb", "isotope": "75As", "quadrupole_coupling_size_MHz": 56.1, "highest_NQR_line_MHz": 28.2}, "As3": {"Vzz_1e21_V_per_m2": 20.5, "asymmetry": 0.4, "Vzz_axis": "towards a neighbouring As", "isotope": "75As", "quadrupole_coupling_size_MHz": 154, "highest_NQR_line_MHz": 79.2}}}, "structure": {"cell": {"a": 9.104, "b": 10.97, "c": 9.984}, "sites": [["Ba", "4c", 0.1462, 0.25, 0.0837], ["Ba", "8d", 0.0479, 0.5461, 0.3081], ["Nb", "4c", 0.2479, 0.25, 0.5249], ["As", "4c", 0.0072, 0.25, 0.4135], ["As", "4c", 0.2001, 0.25, 0.7629], ["As", "8d", 0.1396, 0.5448, 0.9819]], "relaxed_in": "r²SCAN+rVV10", "starting_structure": "a calculated one from the Alexandria database"}, "ground_state": {"method": "r²SCAN+rVV10", "program": "dft", "energy_above_hull_meV_per_atom": 25, "magnetic_order": "none"}, "notes_on_the_results": {"notes": ["By Löwdin's projections, As1's p orbital along the axis of Vzz holds 1.32 electrons, and the two across it 1.28 each on average; As2's p orbital along the axis of Vzz holds 1.27 electrons, and the two across it 1.25 each on average; As3's p orbital along the axis of Vzz holds 1.03 electrons, and the two across it 1.33 each on average. These counts move charge from anions to cations, so they compare only between sites with like neighbours, and to about 0.03 electron. In our tests such counts followed large changes of a gradient, but not always those of about 10%.", "At Ba1, Ba2 and Nb, a coarser mesh of k-points may change the gradient by up to a quarter, or by 0.04 × 10²¹ V/m² where it is small."]}, "run_times": {"this_property": ["r²SCAN+rVV10 single point with electric field gradients, 2 runs (32 atoms): 47 s (54 k-points) and 50 s (120 k-points) on 16 vCPUs.", "r²SCAN+rVV10 single point (32 atoms, 96 k-points): 73 s on 16 vCPUs (AMD EPYC).", "Together these used 45 vCPU-minutes."]}}